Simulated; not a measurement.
{"formula": "Rb2PaUSe6", "space_group": "Fm-3m", "property": "band gap", "method": {"name": "HSE06, without phonons or spin–orbit coupling", "program": "dft", "known_error": "We have no test on such magnets, and in our tests on four magnetic dioxides of actinides HSE06 missed the measured gap by 0.3 eV on average."}, "notes": ["Whether the gap is direct is judged in the zone of the magnetic cell, which is twice as large as the crystal's primitive cell and folds its bands.", "Spin–orbit coupling, which is left out, splits a partly filled f shell, and may change this gap markedly.", "The remaining notes are on the crystal's structure and ground state.", "Few compounds of Pa have been made, so a missing competing phase is likelier than usual.", "A partly filled 5f shell has several states in r²SCAN, and a calculation can end in one that is up to 0.1 eV per atom above the lowest, with another gap and another ranking of the magnetic orders.", "The ground state's moments on uranium are the spins alone, without the orbital moments that spin–orbit coupling brings. The real moments on uranium, and their order, may be quite different, or they may vanish.", "r²SCAN puts the filled 5f levels of uranium too high and the empty ones too low, so the real gap may be much wider than r²SCAN's.", "r²SCAN+rVV10 can choose the wrong magnetic order, or give one to a crystal that really has none."], "caution": "The crystal's structure or ground state is in some doubt; see the notes after the results.", "values": {"band_gap_eV": 1.05, "gap_type": "direct", "least_direct_gap_eV": 1.05, "band_gap_with_spin_orbit_eV": null}, "structure": {"cell": {"a": 10.897}, "sites": [["Rb", "8c", 0.25, 0.25, 0.25], ["Pa", "4a", 0, 0, 0], ["U", "4b", 0.5, 0.5, 0.5], ["Se", "24e", 0.2508, 0, 0]], "relaxed_in": "r²SCAN+rVV10", "starting_structure": "a calculated one from the Alexandria database"}, "ground_state": {"method": "r²SCAN+rVV10", "program": "dft", "energy_above_hull_meV_per_atom": 18, "band_gap_eV": 0.58, "band_gap_with_spin_orbit_eV": 0.41, "magnetic_order": "antiferromagnetic"}, "notes_on_the_results": {"notes": ["HSE06 with spin–orbit coupling isn't set up here for magnets. The change that the coupling makes in r²SCAN+rVV10 would leave a gap of 0.88 eV, but what it does to this partly filled shell there needn't hold in HSE06.", "The remaining notes are on the crystal's structure and ground state.", "The ground state's band edges weren't searched for again with spin–orbit coupling, so its gap with that may be too wide."]}, "run_times": {"this_property": ["HSE06 single point with band energies, 2 runs (20 atoms, 16 k-points, bands at 3 k-points, spin-polarised): 6.3 to 9.8 min each on 32 vCPUs (Intel Xeon).", "PBEsol+U single point, 3 runs (20 atoms, 4 k-points, spin-polarised): 30 s to 2.6 min each on 4 vCPUs (Intel Xeon), summing to 3.9 min.", "PBEsol+U search for the lowest filling of the orbitals (20 atoms, 4 k-points, spin-polarised, light settings): 7.8 min on 4 vCPUs (Intel Xeon).", "Together these used 9.3 vCPU-hours."]}}